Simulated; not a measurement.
{"formula": "TaAg2Au8", "space_group": "Immm", "property": "electric field gradients and quadrupole couplings", "method": {"name": "r²SCAN", "program": "dft", "known_error": "These runs use's own PAW data, which differ from the ground state's."}, "notes": ["The gradients are for atoms at rest. Vzz is the tensor's principal value of largest size. A coupling is the size of eQVzz/h, for the isotope's tabulated quadrupole moment Q (Stone, IAEA, INDC(NDS)-0833, 2021). A site's number counts its element's sites in the structure's order.", "Spin–orbit coupling is left out, which can move the gradients at and beside Ta and Au. In our tests it moved some heavy elements' by next to nothing, and Bi's in Bi₂Se₃ by over half."], "caution": "Some of these results are doubtful; see the notes after them.", "values": {"sites": {"Ta": {"Vzz_1e21_V_per_m2": 9.11, "asymmetry": 0.77, "isotope": "181Ta", "quadrupole_coupling_size_MHz": 698, "highest_NQR_line_MHz": 140}, "Ag": {"Vzz_1e21_V_per_m2": -3.95, "asymmetry": 0.06}, "Au1": {"Vzz_1e21_V_per_m2": 5.43, "asymmetry": 0.66, "Vzz_axis": "along b", "isotope": "197Au", "quadrupole_coupling_size_MHz": 71.9, "highest_NQR_line_MHz": 38.4}, "Au2": {"Vzz_1e21_V_per_m2": 9.38, "asymmetry": 0.67, "Vzz_axis": "along a", "isotope": "197Au", "quadrupole_coupling_size_MHz": 124, "highest_NQR_line_MHz": 66.6}, "Au3": {"Vzz_1e21_V_per_m2": 6.54, "asymmetry": 0.06, "Vzz_axis": "at 74° to its shortest bond (to Au)", "isotope": "197Au", "quadrupole_coupling_size_MHz": 86.5, "highest_NQR_line_MHz": 43.3}}}, "structure": {"cell": {"a": 4.039, "b": 8.654, "c": 11.559}, "sites": [["Ta", "2a", 0, 0, 0], ["Ag", "4i", 0, 0, 0.36], ["Au", "4h", 0, 0.267, 0.5], ["Au", "4j", 0.5, 0, 0.1755], ["Au", "8l", 0, 0.2465, 0.1642]], "relaxed_in": "r²SCAN", "starting_structure": "a calculated one from the Alexandria database"}, "ground_state": {"method": "r²SCAN", "program": "dft", "energy_above_hull_meV_per_atom": 98, "magnetic_order": "none"}, "notes_on_the_results": {"notes": ["By Löwdin's projections in the DFT code, Au1's d orbitals hold 9.65 electrons, and dxy + dx²−y² − (dxz + dyz)/2 − dz² is −0.01, with z along the axis of Vzz; Au2's d orbitals hold 9.67 electrons, and dxy + dx²−y² − (dxz + dyz)/2 − dz² is +0.02, with z along the axis of Vzz; Au3's d orbitals hold 9.71 electrons, and dxy + dx²−y² − (dxz + dyz)/2 − dz² is −0.05, with z along the axis of Vzz. These counts move charge from anions to cations, so they compare only between sites with like neighbours, and to about 0.03 electron. A positive imbalance makes Vzz more positive, but uneven p orbitals, which aren't counted, often outweigh it.", "The gradient at Au1, Au2 and Au3 is less sure than the known error says. Those of linear gold(I) were 11 to 38% too small, and those of square-planar gold(III) up to 1.9 mm/s off, most of all where the measured one is near zero.", "At Ta and Ag, a coarser mesh of k-points may change the gradient by up to a quarter, or by 0.04 × 10²¹ V/m² where it is small."]}, "run_times": {"this_property": ["r²SCAN single point with electric field gradients (11 atoms, 1,080 k-points): 2.9 min on 4 vCPUs (Intel Xeon).", "r²SCAN single point with electric field gradients on a coarser k-mesh as a check (11 atoms, 432 k-points): 46 s on 4 vCPUs (Intel Xeon).", "r²SCAN single point (11 atoms, 432 k-points): 66 s on 4 vCPUs (Intel Xeon).", "Together these used 19 vCPU-minutes."]}}